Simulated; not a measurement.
{"series": "The cleavage of B2 RuAl", "what_changes": "the plane", "about": "These values are gathered from the members' own records, and the series may have further members that aren't given here. A pair of members is compared in the methods that have both. The methods disagree on it if two put it in opposite orders, each by more than any stated margin, and it's otherwise too close to tell if one is within that margin. Signs are counted likewise. A percentage is null where the mean size is within the margin. Agreement between methods doesn't show that they're right.", "quantities": [{"quantity": "the lowest relaxed work of separation, in J/m²", "methods_and_checks": ["The work of separation is the energy to part the crystal at a cut, per unit area, and so is the sum of the two new faces' energies. The rigid one moves the two sides apart with no atom relaxed, and the traction is its slope with the opening. r²SCAN relaxed a member in VASP 6.6.1 (a patched build), and any other functional is a single point on its structures, strained to its own lattice but for HSE06 and r²SCAN+rVV10. The main method missed its check against published measurements, most of them taken from abstracts or at second hand: Griffith's toughness was off by 64% (1.3 MPa√m) at the median of 12 measured planes of metallic crystals, and too low in 9, as plastic flow adds to the real one, and the order was right in 60% of the pairs whose measurements differ by over 30%. The plane of lowest toughness was one that is seen to cleave most readily in 36 of 47 crystals."], "members": [{"member": "(1 0 0)", "note": "From either of two starts, a single point for PBEsol's value kept under half the moments of the state that it repeats, so it may be another magnetic state's. From either of two starts, a single point for RPBE's value kept under half the moments of the state that it repeats, so it may be another magnetic state's. r²SCAN gave the host's atoms at the faces moments of up to 1.15 μB, though the crystal isn't a magnet. It tends to overstate metals' magnetism.", "r2SCAN": 5.52, "PBEsol": 5.88, "RPBE": 4.84, "r2SCAN+rVV10": 6.09}, {"member": "(1 1 0)", "note": "From either of two starts, a single point for PBEsol's value kept under half the moments of the state that it repeats, so it may be another magnetic state's. From either of two starts, a single point for RPBE's value kept under half the moments of the state that it repeats, so it may be another magnetic state's. r²SCAN gave the host's atoms at the faces moments of up to 0.4 μB, though the crystal isn't a magnet. It tends to overstate metals' magnetism.", "r2SCAN": 4.88, "PBEsol": 5.06, "RPBE": 4.13, "r2SCAN+rVV10": 5.45}, {"member": "(1 1 1)", "note": "From either of two starts, a single point for PBEsol's value kept under half the moments of the state that it repeats, so it may be another magnetic state's. r²SCAN gave the host's atoms at the faces moments of up to 1.48 μB, though the crystal isn't a magnet. It tends to overstate metals' magnetism.", "r2SCAN": 5.67, "PBEsol": 5.98, "RPBE": 4.95, "r2SCAN+rVV10": 6.25}, {"member": "(2 1 0)", "note": "From either of two starts, a single point for PBEsol's value kept under half the moments of the state that it repeats, so it may be another magnetic state's. From either of two starts, a single point for RPBE's value kept under half the moments of the state that it repeats, so it may be another magnetic state's. r²SCAN gave the host's atoms at the faces moments of up to 1.03 μB, though the crystal isn't a magnet. It tends to overstate metals' magnetism.", "r2SCAN": 5.38, "PBEsol": 5.68, "RPBE": 4.67, "r2SCAN+rVV10": 5.95}, {"member": "(2 1 1)", "note": "From either of two starts, a single point for PBEsol's value kept under half the moments of the state that it repeats, so it may be another magnetic state's. From either of two starts, a single point for RPBE's value kept under half the moments of the state that it repeats, so it may be another magnetic state's. r²SCAN gave the host's atoms at the faces moments of up to 0.78 μB, though the crystal isn't a magnet. It tends to overstate metals' magnetism.", "r2SCAN": 5.49, "PBEsol": 5.72, "RPBE": 4.7, "r2SCAN+rVV10": 6.07}, {"member": "(3 1 0)", "note": "No wider cell was searched. From either of two starts, a single point for PBEsol's value kept under half the moments of the state that it repeats, so it may be another magnetic state's. From either of two starts, a single point for RPBE's value kept under half the moments of the state that it repeats, so it may be another magnetic state's. r²SCAN gave the host's atoms at the faces moments of up to 1.06 μB, though the crystal isn't a magnet. It tends to overstate metals' magnetism.", "r2SCAN": 5.31, "PBEsol": 5.65, "RPBE": 4.65, "r2SCAN+rVV10": 5.88}, {"member": "(3 1 1)", "note": "No wider cell was searched. From either of two starts, a single point for PBEsol's value kept under half the moments of the state that it repeats, so it may be another magnetic state's. From either of two starts, a single point for RPBE's value kept under half the moments of the state that it repeats, so it may be another magnetic state's. r²SCAN gave the host's atoms at the faces moments of up to 1.01 μB, though the crystal isn't a magnet. It tends to overstate metals' magnetism.", "r2SCAN": 5.64, "PBEsol": 5.88, "RPBE": 4.85, "r2SCAN+rVV10": 6.21}], "agreement": {"margin": 0.03, "all methods": {"on_each_member's_sign": {"agree": 7, "disagree": 0}, "on_each_pair's_order": {"agree": 16, "disagree": 0, "too_close_to_tell": 5}}, "PBEsol against r2SCAN": {"on_each_member's_sign": {"agree": 7, "disagree": 0}, "on_each_pair's_order": {"agree": 17, "disagree": 0, "too_close_to_tell": 4}, "mean_difference": 0.28, "mean_absolute_difference_as_percent_of_the_mean_size": 5.2, "mean_absolute_difference_in_changes_between_members_as_percent_of_their_mean_size": 26.2}, "RPBE against r2SCAN": {"on_each_member's_sign": {"agree": 7, "disagree": 0}, "on_each_pair's_order": {"agree": 16, "disagree": 0, "too_close_to_tell": 5}, "mean_difference": -0.729, "mean_absolute_difference_as_percent_of_the_mean_size": 13.5, "mean_absolute_difference_in_changes_between_members_as_percent_of_their_mean_size": 20.5}, "r2SCAN+rVV10 against r2SCAN": {"on_each_member's_sign": {"agree": 7, "disagree": 0}, "on_each_pair's_order": {"agree": 19, "disagree": 0, "too_close_to_tell": 2}, "mean_difference": 0.573, "mean_absolute_difference_as_percent_of_the_mean_size": 10.6, "mean_absolute_difference_in_changes_between_members_as_percent_of_their_mean_size": 1.6}}}, {"quantity": "the rigid work of separation, in J/m²", "methods_and_checks": ["The work of separation is the energy to part the crystal at a cut, per unit area, and so is the sum of the two new faces' energies. The rigid one moves the two sides apart with no atom relaxed, and the traction is its slope with the opening. r²SCAN relaxed a member in VASP 6.6.1 (a patched build), and any other functional is a single point on its structures, strained to its own lattice but for HSE06 and r²SCAN+rVV10. The main method missed its check against published measurements, most of them taken from abstracts or at second hand: Griffith's toughness was off by 64% (1.3 MPa√m) at the median of 12 measured planes of metallic crystals, and too low in 9, as plastic flow adds to the real one, and the order was right in 60% of the pairs whose measurements differ by over 30%. The plane of lowest toughness was one that is seen to cleave most readily in 36 of 47 crystals."], "members": [{"member": "(1 0 0)", "note": "From either of two starts, a single point for PBEsol's value kept under half the moments of the state that it repeats, so it may be another magnetic state's. From either of two starts, a single point for RPBE's value kept under half the moments of the state that it repeats, so it may be another magnetic state's. r²SCAN gave the host's atoms at the faces moments of up to 1.15 μB, though the crystal isn't a magnet. It tends to overstate metals' magnetism.", "r2SCAN": 6.11, "PBEsol": 6.36, "RPBE": 5.33, "r2SCAN+rVV10": 6.67}, {"member": "(1 1 0)", "note": "From either of two starts, a single point for PBEsol's value kept under half the moments of the state that it repeats, so it may be another magnetic state's. From either of two starts, a single point for RPBE's value kept under half the moments of the state that it repeats, so it may be another magnetic state's. r²SCAN gave the host's atoms at the faces moments of up to 0.4 μB, though the crystal isn't a magnet. It tends to overstate metals' magnetism.", "r2SCAN": 4.89, "PBEsol": 5.06, "RPBE": 4.13, "r2SCAN+rVV10": 5.46}, {"member": "(1 1 1)", "note": "From either of two starts, a single point for PBEsol's value kept under half the moments of the state that it repeats, so it may be another magnetic state's. r²SCAN gave the host's atoms at the faces moments of up to 1.48 μB, though the crystal isn't a magnet. It tends to overstate metals' magnetism.", "r2SCAN": 6.29, "PBEsol": 6.55, "RPBE": 5.43, "r2SCAN+rVV10": 6.87}, {"member": "(2 1 0)", "note": "From either of two starts, a single point for PBEsol's value kept under half the moments of the state that it repeats, so it may be another magnetic state's. From either of two starts, a single point for RPBE's value kept under half the moments of the state that it repeats, so it may be another magnetic state's. r²SCAN gave the host's atoms at the faces moments of up to 1.03 μB, though the crystal isn't a magnet. It tends to overstate metals' magnetism.", "r2SCAN": 5.71, "PBEsol": 5.94, "RPBE": 4.9, "r2SCAN+rVV10": 6.29}, {"member": "(2 1 1)", "note": "From either of two starts, a single point for PBEsol's value kept under half the moments of the state that it repeats, so it may be another magnetic state's. From either of two starts, a single point for RPBE's value kept under half the moments of the state that it repeats, so it may be another magnetic state's. r²SCAN gave the host's atoms at the faces moments of up to 0.78 μB, though the crystal isn't a magnet. It tends to overstate metals' magnetism.", "r2SCAN": 5.69, "PBEsol": 5.88, "RPBE": 4.83, "r2SCAN+rVV10": 6.27}, {"member": "(3 1 0)", "note": "No wider cell was searched. From either of two starts, a single point for PBEsol's value kept under half the moments of the state that it repeats, so it may be another magnetic state's. From either of two starts, a single point for RPBE's value kept under half the moments of the state that it repeats, so it may be another magnetic state's. r²SCAN gave the host's atoms at the faces moments of up to 1.06 μB, though the crystal isn't a magnet. It tends to overstate metals' magnetism.", "r2SCAN": 5.88, "PBEsol": 6.13, "RPBE": 5.08, "r2SCAN+rVV10": 6.45}, {"member": "(3 1 1)", "note": "No wider cell was searched. From either of two starts, a single point for PBEsol's value kept under half the moments of the state that it repeats, so it may be another magnetic state's. From either of two starts, a single point for RPBE's value kept under half the moments of the state that it repeats, so it may be another magnetic state's. r²SCAN gave the host's atoms at the faces moments of up to 1.01 μB, though the crystal isn't a magnet. It tends to overstate metals' magnetism.", "r2SCAN": 5.98, "PBEsol": 6.23, "RPBE": 5.14, "r2SCAN+rVV10": 6.56}], "agreement": {"margin": 0.03, "all methods": {"on_each_member's_sign": {"agree": 7, "disagree": 0}, "on_each_pair's_order": {"agree": 20, "disagree": 0, "too_close_to_tell": 1}}, "PBEsol against r2SCAN": {"on_each_member's_sign": {"agree": 7, "disagree": 0}, "on_each_pair's_order": {"agree": 20, "disagree": 0, "too_close_to_tell": 1}, "mean_difference": 0.229, "mean_absolute_difference_as_percent_of_the_mean_size": 3.9, "mean_absolute_difference_in_changes_between_members_as_percent_of_their_mean_size": 7.7}, "RPBE against r2SCAN": {"on_each_member's_sign": {"agree": 7, "disagree": 0}, "on_each_pair's_order": {"agree": 20, "disagree": 0, "too_close_to_tell": 1}, "mean_difference": -0.816, "mean_absolute_difference_as_percent_of_the_mean_size": 14.1, "mean_absolute_difference_in_changes_between_members_as_percent_of_their_mean_size": 9.4}, "r2SCAN+rVV10 against r2SCAN": {"on_each_member's_sign": {"agree": 7, "disagree": 0}, "on_each_pair's_order": {"agree": 20, "disagree": 0, "too_close_to_tell": 1}, "mean_difference": 0.574, "mean_absolute_difference_as_percent_of_the_mean_size": 9.9, "mean_absolute_difference_in_changes_between_members_as_percent_of_their_mean_size": 1.7}}}, {"quantity": "the peak of the rigid traction, in GPa", "methods_and_checks": ["The work of separation is the energy to part the crystal at a cut, per unit area, and so is the sum of the two new faces' energies. The rigid one moves the two sides apart with no atom relaxed, and the traction is its slope with the opening. r²SCAN relaxed a member in VASP 6.6.1 (a patched build), and any other functional is a single point on its structures, strained to its own lattice but for HSE06 and r²SCAN+rVV10. The main method missed its check against published measurements, most of them taken from abstracts or at second hand: Griffith's toughness was off by 64% (1.3 MPa√m) at the median of 12 measured planes of metallic crystals, and too low in 9, as plastic flow adds to the real one, and the order was right in 60% of the pairs whose measurements differ by over 30%. The plane of lowest toughness was one that is seen to cleave most readily in 36 of 47 crystals."], "members": [{"member": "(1 0 0)", "note": "From either of two starts, a single point for PBEsol's value kept under half the moments of the state that it repeats, so it may be another magnetic state's. From either of two starts, a single point for RPBE's value kept under half the moments of the state that it repeats, so it may be another magnetic state's. r²SCAN gave the host's atoms at the faces moments of up to 1.15 μB, though the crystal isn't a magnet. It tends to overstate metals' magnetism.", "r2SCAN": 37.0, "PBEsol": 37.6, "RPBE": 32.8, "r2SCAN+rVV10": 38.2}, {"member": "(1 1 0)", "note": "From either of two starts, a single point for PBEsol's value kept under half the moments of the state that it repeats, so it may be another magnetic state's. From either of two starts, a single point for RPBE's value kept under half the moments of the state that it repeats, so it may be another magnetic state's. r²SCAN gave the host's atoms at the faces moments of up to 0.4 μB, though the crystal isn't a magnet. It tends to overstate metals' magnetism.", "r2SCAN": 35.4, "PBEsol": 34.9, "RPBE": 30.1, "r2SCAN+rVV10": 36.7}, {"member": "(1 1 1)", "note": "From either of two starts, a single point for PBEsol's value kept under half the moments of the state that it repeats, so it may be another magnetic state's. r²SCAN gave the host's atoms at the faces moments of up to 1.48 μB, though the crystal isn't a magnet. It tends to overstate metals' magnetism.", "r2SCAN": 36.4, "PBEsol": 35.8, "RPBE": 30.8, "r2SCAN+rVV10": 37.7}, {"member": "(2 1 0)", "note": "From either of two starts, a single point for PBEsol's value kept under half the moments of the state that it repeats, so it may be another magnetic state's. From either of two starts, a single point for RPBE's value kept under half the moments of the state that it repeats, so it may be another magnetic state's. r²SCAN gave the host's atoms at the faces moments of up to 1.03 μB, though the crystal isn't a magnet. It tends to overstate metals' magnetism.", "r2SCAN": 36.0, "PBEsol": 35.5, "RPBE": 30.7, "r2SCAN+rVV10": 37.3}, {"member": "(2 1 1)", "note": "From either of two starts, a single point for PBEsol's value kept under half the moments of the state that it repeats, so it may be another magnetic state's. From either of two starts, a single point for RPBE's value kept under half the moments of the state that it repeats, so it may be another magnetic state's. r²SCAN gave the host's atoms at the faces moments of up to 0.78 μB, though the crystal isn't a magnet. It tends to overstate metals' magnetism.", "r2SCAN": 35.2, "PBEsol": 34.9, "RPBE": 29.9, "r2SCAN+rVV10": 36.5}, {"member": "(3 1 0)", "note": "No wider cell was searched. From either of two starts, a single point for PBEsol's value kept under half the moments of the state that it repeats, so it may be another magnetic state's. From either of two starts, a single point for RPBE's value kept under half the moments of the state that it repeats, so it may be another magnetic state's. r²SCAN gave the host's atoms at the faces moments of up to 1.06 μB, though the crystal isn't a magnet. It tends to overstate metals' magnetism.", "r2SCAN": 35.8, "PBEsol": 35.8, "RPBE": 31.0, "r2SCAN+rVV10": 37.0}, {"member": "(3 1 1)", "note": "No wider cell was searched. From either of two starts, a single point for PBEsol's value kept under half the moments of the state that it repeats, so it may be another magnetic state's. From either of two starts, a single point for RPBE's value kept under half the moments of the state that it repeats, so it may be another magnetic state's. r²SCAN gave the host's atoms at the faces moments of up to 1.01 μB, though the crystal isn't a magnet. It tends to overstate metals' magnetism.", "r2SCAN": 36.3, "PBEsol": 35.9, "RPBE": 31.0, "r2SCAN+rVV10": 37.6}], "agreement": {"margin": 0.3, "all methods": {"on_each_member's_sign": {"agree": 7, "disagree": 0}, "on_each_pair's_order": {"agree": 13, "disagree": 0, "too_close_to_tell": 8}}, "PBEsol against r2SCAN": {"on_each_member's_sign": {"agree": 7, "disagree": 0}, "on_each_pair's_order": {"agree": 14, "disagree": 0, "too_close_to_tell": 7}, "mean_difference": -0.243, "mean_absolute_difference_as_percent_of_the_mean_size": 1.2, "mean_absolute_difference_in_changes_between_members_as_percent_of_their_mean_size": 60.8}, "RPBE against r2SCAN": {"on_each_member's_sign": {"agree": 7, "disagree": 0}, "on_each_pair's_order": {"agree": 14, "disagree": 0, "too_close_to_tell": 7}, "mean_difference": -5.11, "mean_absolute_difference_as_percent_of_the_mean_size": 14.2, "mean_absolute_difference_in_changes_between_members_as_percent_of_their_mean_size": 65.8}, "r2SCAN+rVV10 against r2SCAN": {"on_each_member's_sign": {"agree": 7, "disagree": 0}, "on_each_pair's_order": {"agree": 16, "disagree": 0, "too_close_to_tell": 5}, "mean_difference": 1.27, "mean_absolute_difference_as_percent_of_the_mean_size": 3.5, "mean_absolute_difference_in_changes_between_members_as_percent_of_their_mean_size": 6.3}}}, {"quantity": "Griffith's toughness at its least, in MPa√m", "methods_and_checks": ["The work of separation is the energy to part the crystal at a cut, per unit area, and so is the sum of the two new faces' energies. The rigid one moves the two sides apart with no atom relaxed, and the traction is its slope with the opening. r²SCAN relaxed a member in VASP 6.6.1 (a patched build), and any other functional is a single point on its structures, strained to its own lattice but for HSE06 and r²SCAN+rVV10. The main method missed its check against published measurements, most of them taken from abstracts or at second hand: Griffith's toughness was off by 64% (1.3 MPa√m) at the median of 12 measured planes of metallic crystals, and too low in 9, as plastic flow adds to the real one, and the order was right in 60% of the pairs whose measurements differ by over 30%. The plane of lowest toughness was one that is seen to cleave most readily in 36 of 47 crystals."], "members": [{"member": "(1 0 0)", "note": "From either of two starts, a single point for PBEsol's value kept under half the moments of the state that it repeats, so it may be another magnetic state's. From either of two starts, a single point for RPBE's value kept under half the moments of the state that it repeats, so it may be another magnetic state's. r²SCAN gave the host's atoms at the faces moments of up to 1.15 μB, though the crystal isn't a magnet. It tends to overstate metals' magnetism.", "r2SCAN": 1.3}, {"member": "(1 1 0)", "note": "From either of two starts, a single point for PBEsol's value kept under half the moments of the state that it repeats, so it may be another magnetic state's. From either of two starts, a single point for RPBE's value kept under half the moments of the state that it repeats, so it may be another magnetic state's. r²SCAN gave the host's atoms at the faces moments of up to 0.4 μB, though the crystal isn't a magnet. It tends to overstate metals' magnetism.", "r2SCAN": 1.23}, {"member": "(1 1 1)", "note": "From either of two starts, a single point for PBEsol's value kept under half the moments of the state that it repeats, so it may be another magnetic state's. r²SCAN gave the host's atoms at the faces moments of up to 1.48 μB, though the crystal isn't a magnet. It tends to overstate metals' magnetism.", "r2SCAN": 1.36}, {"member": "(2 1 0)", "note": "From either of two starts, a single point for PBEsol's value kept under half the moments of the state that it repeats, so it may be another magnetic state's. From either of two starts, a single point for RPBE's value kept under half the moments of the state that it repeats, so it may be another magnetic state's. r²SCAN gave the host's atoms at the faces moments of up to 1.03 μB, though the crystal isn't a magnet. It tends to overstate metals' magnetism.", "r2SCAN": 1.29}, {"member": "(2 1 1)", "note": "From either of two starts, a single point for PBEsol's value kept under half the moments of the state that it repeats, so it may be another magnetic state's. From either of two starts, a single point for RPBE's value kept under half the moments of the state that it repeats, so it may be another magnetic state's. r²SCAN gave the host's atoms at the faces moments of up to 0.78 μB, though the crystal isn't a magnet. It tends to overstate metals' magnetism.", "r2SCAN": 1.32}, {"member": "(3 1 0)", "note": "No wider cell was searched. From either of two starts, a single point for PBEsol's value kept under half the moments of the state that it repeats, so it may be another magnetic state's. From either of two starts, a single point for RPBE's value kept under half the moments of the state that it repeats, so it may be another magnetic state's. r²SCAN gave the host's atoms at the faces moments of up to 1.06 μB, though the crystal isn't a magnet. It tends to overstate metals' magnetism.", "r2SCAN": 1.28}, {"member": "(3 1 1)", "note": "No wider cell was searched. From either of two starts, a single point for PBEsol's value kept under half the moments of the state that it repeats, so it may be another magnetic state's. From either of two starts, a single point for RPBE's value kept under half the moments of the state that it repeats, so it may be another magnetic state's. r²SCAN gave the host's atoms at the faces moments of up to 1.01 μB, though the crystal isn't a magnet. It tends to overstate metals' magnetism.", "r2SCAN": 1.33}]}]}